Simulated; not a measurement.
{"formula": "Co2Ni9Zn", "space_group": "P4/mmm", "property": "plasma frequency and Fermi velocity", "method": {"name": "r²SCAN", "program": "The DFT code and BoltzTraP2 26.3.1", "known_error": "In our tests on 28 metals, its plasma frequencies missed the measured ones by 13% in the median and were mostly too high, most of all in the magnets Fe and FeSn, at 1.7 and 2.6 times the measured."}, "notes": ["BoltzTraP2 interpolated the bands from 2464 irreducible k-points. The sums over the Fermi surface are at 300 K, without spin–orbit coupling. The plasma frequency is Drude's, unscreened. All electrons are taken to have one mean free path λ, which isn't calculated. Correlations that make electrons heavier are left out.", "These are the figures of the magnetic order that is given, and can change much with that order.", "The remaining notes are on the crystal's structure and ground state.", "r²SCAN puts the magnetic metals Cr, Fe and Co too low in energy beside many of their compounds, so one that has been made can seem unstable, most of all where that element is among its competing phases.", "r²SCAN can give a metal moments that are too large, or that the real one lacks, and can choose the wrong order."], "values": {"plasma_frequency_eV": 5.91, "rms_fermi_velocity_1e5_m_per_s": 4.42, "resistivity_times_mean_free_path_1e-16_ohm_m2": 8.17, "lowest_plasma_frequency_eV": 5.53, "highest_plasma_frequency_eV": 6.09, "resistivity_times_mean_free_path_along_best_axis_1e-16_ohm_m2": 7.22, "resistivity_times_mean_free_path_along_worst_axis_1e-16_ohm_m2": 11.1, "spin_polarisation_of_current_percent": 59}, "structure": {"cell": {"a": 3.488, "c": 10.589}, "sites": [["Co", "2g", 0, 0, 0.3319], ["Ni", "1c", 0.5, 0.5, 0], ["Ni", "2e", 0, 0.5, 0.5], ["Ni", "2h", 0.5, 0.5, 0.3355], ["Ni", "4i", 0, 0.5, 0.1708], ["Zn", "1a", 0, 0, 0]], "relaxed_in": "r²SCAN", "starting_structure": "a calculated one from the Alexandria database"}, "ground_state": {"method": "r²SCAN", "program": "dft", "energy_above_hull_meV_per_atom": 12, "magnetic_order": "ferromagnetic"}, "notes_on_the_results": {"notes": ["The plasma frequency is 6.09 eV in the ab plane and 5.53 along c, with a root mean square of 5.91.", "The resistivity times λ is 7.22 × 10⁻¹⁶ Ω m² in the ab plane and 11.1 along c, with a harmonic mean of 8.17.", "The mean plasma frequency is 5.27 eV for the majority spin and 2.68 eV for the minority spin, which add in squares. In these sums the two spins have 0.16 and 0.58 states per eV and atom, with root-mean-square velocities of 8.57 and 2.26 × 10⁵ m/s. With one relaxation time, the current's spin polarisation is 59%, in favour of the majority spin."]}, "run_times": {"this_property": ["r²SCAN single point with band energies, 19 runs (12 atoms, 726 k-points, spin-polarised): from 24 s (bands at 308 k-points) to 53 s (bands at 320 k-points) on 16 vCPUs (AMD EPYC), summing to 11 min.", "BoltzTraP2, band interpolation and Boltzmann transport, 5 runs (12 atoms): from 57 s (28 bands, 371 irreducible k-points) to 2.2 min (28 bands, 2,464 irreducible k-points) on 4 vCPUs (AMD EPYC), summing to 6.4 min.", "Together these used 3.3 vCPU-hours."]}}